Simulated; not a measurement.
{"title": "The resistivity that dilute Cd adds to Nb", "method": "Plane-wave PAW DFT in our DFT code, at 570 eV with a Fermi–Dirac smearing of 0.1 eV. In a small cell of 64 sites, r²SCAN relaxed each defect from one or more shaken starts with no symmetry, and the lowest end was searched for lower electronic and magnetic states in each functional but LAK, which is run without spin, and only where r²SCAN finds no moment. A moment that gains under 0.01 eV is dropped. That form, and up to two within 0.2 eV of it, were then relaxed with their symmetry held in a large cell of 216 sites at the crystal's own lattice, which chose between them. The resistivity is that of a lone defect in the infinite metal, to all orders in the large cell's self-consistent potential (on 4×4×4 k-points), and is averaged over its equivalent sites and orientations. One at.% is one defect for each 100 of the crystal's atoms. PBEsol, RPBE and LAK take the same structure, scaled to their own volume of the crystal. It's the cold, dilute limit, with no phonons, clusters or Kondo effect, and with no spin–orbit coupling unless that is named.", "our tests": "In our r²SCAN tests on about ten symmetric defects in six good metals, a denser mesh or a smearing of 0.04 eV changed the resistivity by at most 2%, and a cell of half the size by at most 4% (or 5% for one very weak scatterer). On 28 impurities' places, about twice as many fresh starts of the same kinds found nothing lower by more than about 0.01 eV, but other kinds of start often did. The functionals' spread is no bound on the error. Where H, B, C, N, O, F, P, S, Cl or Ar stands for a host atom, it was also searched from farther off that site. That found a lower form or pair at about one site in five, as their records say. Other guests had that search only in a few roomy hosts. About 600 of the searched sites also had a wider search in VASP, which led to a still lower form or pair at about 4% of them, so some of the rest probably have one too.", "lab check": "This method passed its lab check on elemental metals. The main method differed from the measured residual resistivities of 67 solutes and vacancies, in 12 elemental metals, by 30% on average, where our limit for passing is 35%. The 6 vacancies were off by a factor of 1.6 on average (5 too high), and the 12 solutes in cobalt by a factor of 1.6 on average (11 too low). The worst was a magnetic solute, too low by a factor of 4.9 in r²SCAN, but within a quarter in three other functionals. The main method differed from 6 less certain values, among them Ru's only two, by a factor of 2.3 on average. We found no measurement for Rh, Ir or a compound.", "host": {"formula": "Nb", "structure": "bcc", "space group": "Im-3m (229)", "a, b and c in r²SCAN, Å": [3.304, 3.304, 3.304]}, "defects": [{"defect": "Cd on the Nb site", "the added resistivity in the dilute limit, in µΩ·cm per at.%, as a mean over directions": {"r²SCAN": 4.43, "PBEsol": 4.3, "RPBE": 4.44, "LAK": 4.78}, "the methods' range, as % of their mean": 11, "that resistivity from the small cell, in r²SCAN": {"relaxed": 4.34, "with the host's atoms left on their sites": 3.89}, "the relaxed defect, in r²SCAN": {"nearest atoms' distances from it, Å (and those of their sites in the perfect crystal)": ["8 Nb at 2.94 (2.86)", "6 Nb at 3.30 (3.30)"], "largest move of a host atom, Å": 0.08, "swelling of the crystal at a fixed number of sites, Å³, from the stress": 1.8, "Bader charge, e": -0.8}, "search": {"starts": 1}}], "series": ["The resistivity of Cd in place of an atom in conductors for wiring", "The resistivity of foreign atoms on the Nb site of Nb"], "structures, in r²SCAN": {"crystal": {"primitive vectors, Å": [[-1.6522, 1.6522, 1.6522], [1.6522, -1.6522, 1.6522], [1.6522, 1.6522, -1.6522]], "atoms, Å": ["Nb 0 0 0"], "supercell, in primitive vectors": [[6, 0, 0], [0, 6, 0], [0, 0, 6]]}, "Cd on the Nb site": {"place in the crystal, Å": [0.0, 0.0, 0.0], "nearest atoms, from there": ["Cd 0 0 0", "Nb 1.698 1.698 -1.698", "Nb -1.698 -1.698 1.698", "Nb 1.698 -1.698 1.698", "Nb -1.698 1.698 -1.698", "Nb -1.698 1.698 1.698", "Nb 1.698 1.698 1.698", "Nb 1.698 -1.698 -1.698", "Nb -1.698 -1.698 -1.698", "Nb 3.296 0 0", "Nb -3.296 0 0", "Nb 0 3.296 0", "Nb 0 0 3.296", "Nb 0 -3.296 0", "Nb 0 0 -3.296", "Nb 0 -3.306 3.306", "Nb 0 3.306 -3.306", "Nb -3.306 0 3.306", "Nb 3.306 3.306 0", "Nb 3.306 0 3.306", "Nb -3.306 3.306 0", "Nb 0 3.306 3.306", "Nb 0 -3.306 -3.306", "Nb 3.306 0 -3.306", "Nb 3.306 -3.306 0", "Nb -3.306 0 -3.306", "Nb -3.306 -3.306 0"]}}, "run_times": ["r²SCAN relaxation of the perfect crystal in our DFT code (1 atoms): 4 s on 8 vCPUs (AMD EPYC).", "r²SCAN relaxations from several starts, without symmetry, in our DFT code (64 atoms): 465 s on 16 vCPUs (AMD EPYC 9R45).", "r²SCAN search for lower electronic states in our DFT code (64 atoms): 1,037 s on 16 vCPUs (Intel Xeon 6975P-C).", "PBEsol stresses of the perfect crystal, for its volume, in our DFT code (1 atoms): 7 s on 8 vCPUs (AMD EPYC).", "PBEsol search for lower electronic states in our DFT code (64 atoms): 303 s on 16 vCPUs (Intel Xeon 6975P-C).", "RPBE stresses of the perfect crystal, for its volume, in our DFT code (1 atoms): 7 s on 8 vCPUs (AMD EPYC).", "RPBE search for lower electronic states in our DFT code (64 atoms): 307 s on 16 vCPUs (Intel Xeon Platinum 8488C).", "r²SCAN relaxation in our DFT code (216 atoms): 223 s on 16 vCPUs (Intel Xeon 6975P-C).", "r²SCAN residual resistivity in our DFT code, 3 runs (64 to 216 atoms): 53 to 1,029 s each on 16 vCPUs (AMD EPYC, AMD EPYC 9755, Intel Xeon).", "PBEsol residual resistivity in our DFT code (216 atoms): 1,111 s on 16 vCPUs (Intel Xeon).", "RPBE residual resistivity in our DFT code (216 atoms): 391 s on 16 vCPUs (AMD EPYC).", "LAK stresses of the perfect crystal, for its volume, in our DFT code (1 atoms): 10 s on 8 vCPUs (AMD EPYC).", "LAK residual resistivity in our DFT code (216 atoms): 881 s on 16 vCPUs (AMD EPYC 9755).", "r²SCAN single point on the perfect supercell in our DFT code, 2 runs (64 to 216 atoms): 40 to 60 s each on 16 vCPUs (AMD EPYC, Intel Xeon).", "PBEsol single point on the perfect supercell in our DFT code (216 atoms): 57 s on 16 vCPUs (AMD EPYC).", "RPBE single point on the perfect supercell in our DFT code (216 atoms): 57 s on 16 vCPUs (AMD EPYC).", "r²SCAN stresses of the perfect crystal, for its volume, in our DFT code (1 atoms): 8 s on 8 vCPUs (AMD EPYC)."]}